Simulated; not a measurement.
{"formula": "Cu2ZnSiS4", "space_group": "Pc", "property": "point defect", "of": {"defect": "P on Si's site"}, "method": {"name": "r²SCAN supercell at one k-point, searched from several starting structures in PBEsol, corrected for its size, and set against HSE06's band edges", "program": "VASP 6.6.1, with our DFT code for the band edges and the permittivity, and pydefect 0.10.1 for the correction", "known_error": "Twenty donors' levels were 0.15 eV from measured ones on average, but the seven deeper than 0.1 eV were 0.4 off and the worst 1.4; formation energies were 0.5 eV off for Schottky and Frenkel pairs, nearly all in halides, and a like calculation of neutral oxygen vacancies was 0.8 eV off."}, "notes": ["Charges from +1 to −3 were calculated, in a supercell of 64 atoms whose images lie 11.5 Å apart. There, at one mean-value k-point, away from Γ, VASP relaxed 17 defect structures with PBEsol, and then, with r²SCAN, the best at each charge that the defect held. A relaxation stops, often at its first step in the second functional, once it is predicted to gain under 4 meV more in the first or 8 meV in the second, and that gain is counted. One that runs out of steps may have up to 50 meV left. The size correction (after Kumagai and Oba) uses a static permittivity of 8.5 to 9.0 by axis.", "The remaining notes are on the crystal's structure and ground state.", "r²SCAN puts Cu's and Ag's filled d levels too high, so such a compound's gap is typically 0.6 to 1.1 eV too narrow, and can close."], "caution": "Some of these results are doubtful; see the notes after them.", "structure": {"cell": {"a": 6.112, "b": 6.368, "c": 9.575, "beta": 129.64}, "sites": [["Cu", "2a", 0, 0.1542, 0], ["Cu", "2a", 0.2458, 0.329, 0.7508], ["Zn", "2a", 0.747, 0.3254, 0.2467], ["Si", "2a", 0.5033, 0.1732, 0.499], ["S", "2a", 0.1566, 0.175, 0.5034], ["S", "2a", 0.3762, 0.3297, 0.2586], ["S", "2a", 0.6209, 0.1424, 0.9947], ["S", "2a", 0.8625, 0.3263, 0.7397]], "relaxed_in": "r²SCAN", "starting_structure": "a calculated one from the Materials Project"}, "values": {"host_band_gap_eV": 3.05, "stable_charges": [1, 0, -1, -2], "transition_levels": [{"charges": "+1/0", "above_valence_band_eV": 1.66, "below_conduction_band_eV": 1.4}, {"charges": "0/-1", "above_valence_band_eV": 1.86, "below_conduction_band_eV": 1.19}, {"charges": "-1/-2", "above_valence_band_eV": 2.91, "below_conduction_band_eV": 0.14}], "formation_energy_with_fermi_level_at_valence_band_top_eV": {"+1": -0.19, "0": 1.47, "-1": 3.33, "-2": 6.24, "-3": 9.55}, "formation_energy_with_fermi_level_in_mid_gap_eV": 1.34, "growth_for_these_energies": {"favours_the_defect": "most", "chemical_potentials_from_elements_at_0_K_eV": {"P": -0.09, "Si": -1.4}, "in_equilibrium_with": ["solid SiS₂ from the Materials Project", "solid ZnS from the Materials Project", "solid Cu₂P₇ from the Materials Project", "solid Cu₃SiS₄ from Alexandria"]}, "unpaired_electrons": {"+1": 0, "0": 1, "-1": 0, "-2": 1}, "capture_of_a_carrier": {"charge_before": 0, "captures": "hole", "zero_phonon_line_eV": 1.66, "relaxation_energy_eV": 0.48, "mean_phonon_energy_meV": 30, "huang_rhys_factor": 16.1, "classical_barrier_to_nonradiative_capture_eV": 0.71, "emission_peak_if_radiative_eV": 1.17, "emission_width_at_300_K_eV": 0.39}}, "ground_state": {"method": "r²SCAN", "program": "our DFT code", "energy_above_hull_meV_per_atom": 0, "magnetic_order": "none"}, "notes_on_the_results": {"notes": ["Aligned by the mean electrostatic potential, HSE06's valence-band top lies 0.75 eV below r²SCAN's, and its conduction-band bottom 0.15 eV above r²SCAN's, whose gap is 2.15 eV with the supercell's settings. Unless it is said below, a deep level stays put while those edges move, so its depth changes by that edge's shift.", "At a charge of +1, it has 4 S at 2.10 Å, where Si had 4 S at 2.15 Å. At a charge of 0, with one unpaired electron and 70% of the atoms' spin on one P and three S, it has 4 S at 2.16 to 2.26 Å, where Si had 4 S at 2.15 Å. At a charge of −1, it has 4 S at 2.23 to 2.47 Å, where Si had 4 S at 2.15 Å, and lies 0.3 Å off the site. At a charge of −2, with one unpaired electron and 41% of the atoms' spin on one P, it has 3 S at 2.23 to 2.39 Å, where Si had 4 S at 2.15 Å (of which 1 S is now 2.95 Å away), and lies 0.9 Å off the site.", "At a charge of −3 it or the atoms near it can rearrange, but the best such structure that was found misses being stable by 0.25 eV where it comes nearest: it has 3 S at 2.29 to 2.53 Å and 1 Zn at 2.40 Å, where Si had 4 S at 2.15 Å (of which 1 S is now 3.01 Å away), and lies 1.0 Å off the site, and one S atom has moved 0.8 Å away from the defect's site.", "At a charge of 0 the defect can capture a hole from the valence-band top, which frees 1.66 eV. The atoms then move, by 2.4 amu^½ Å in mass-weighted distance, and give 0.48 eV to phonons, so the emission peaks at 1.17 eV. Of that relaxation, 0.04 eV is the correction for the cell's size, mostly for the ions' polarisation beyond it. The motion and its forces are only those within the cell. By the forces that set off that motion, the phonons' mean energy is 30 meV, and so the Huang–Rhys factor is 16. That makes the band 0.28 eV wide at half its height in the cold, and 0.39 eV at 300 K. The two states' parabolas cross 0.71 eV up, which is the classical barrier to capture without light. Any error in HSE06's gap passes into these energies. Stiff modes rule the phonons' mean energy, so the Huang–Rhys factor is a lower bound. In our tests in GaN, this method's emission peaks were 0.15 to 0.9 eV too low.", "That near the conduction-band bottom, and at so high a charge, (−1/−2) may not lie in the gap at all, given the error of the correction for the cell's size.", "With the Fermi level less than 0.19 eV above the valence-band top its energy is below zero, so it would form until it had pushed the Fermi level back.", "The size correction reaches 1.9 eV, so the energy at a charge of −3 is less sure. The level (−1/−2) lies inside r²SCAN's own conduction band, and would leave the gap if it moved with that edge to HSE06's. The charge 0 is stable by only 0.10 eV, which is within this method's error, so it may not be stable at all. Only the nearest neighbours are listed, so longer bonds may be left out. HSE06 often makes so wide a gap too narrow, by a few tenths of an eV or, in the widest, by over 2 eV, so levels may lie further from one edge or both than is given, and one just inside the true gap may be missed. The edges' error also passes into the formation energies of charged states, and of those with a shallow or localised carrier."]}, "run_times": {"this_property": ["Our DFT code, r²SCAN single point (16 atoms, 36 k-points): 18 s on 4 vCPUs (Intel Xeon Platinum 8488C).", "Our DFT code, HSE06 single point with band energies (16 atoms, 36 k-points, bands at 3 k-points): 1.7 min on 16 vCPUs (AMD EPYC).", "Our DFT code, r²SCAN single point with band energies (16 atoms, 64 k-points, bands at 4 k-points): 24 s on 4 vCPUs (AMD EPYC).", "Our DFT code, r²SCAN DFPT Γ-point phonons, permittivity and Born charges with their ground state (16 atoms, 54 k-points, further k-points of its own for the field's response): 7.7 min on 4 vCPUs (Intel Xeon Platinum 8259CL).", "pydefect, finite-size charge corrections, 20 runs: 2 s each on 4 vCPUs (AMD EPYC), summing to 40 s.", "Its runs, timed or not, include those on the perfect crystal, and any on an element, but not those behind its hull of competing phases."]}}